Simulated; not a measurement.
{"formula": "Ru2CrGe", "space_group": "Fm-3m", "property": "magnetic ground state among collinear orders", "method": {"name": "r²SCAN", "program": "our DFT code", "known_error": "On insulators without a U in our tests, it told rightly whether a magnet has a net moment or is an antiferromagnet in 124 of 135, missed measured ordered moments by 0.4 μB on average, and gave an order to 9 of 22 that really have none. Its competing phases and elements may have used any of our builds. Put on one zero, their energies agreed within 0.13 meV per atom in nine of ten, but about one magnetic run in fifty ended in another state."}, "notes": ["The moments are spins alone, and a site's is that within a sphere whose radius is about 0.4 of its atom's shortest bond."], "caution": "Some of these results are doubtful; see the notes after them.", "values": {"magnetic_order": "antiferromagnetic", "kind_of_order_is_decided_in_this_method": true, "net_moment_μB_per_formula_unit": 0.0, "site_moments_μB": {"Cr": [2.33, -2.33]}, "list_of_orders": [{"order": "the ground state's order (spins opposed in 2/3 of the Cr–Cr pairs at 4.22 Å and 1/3 at 5.96 Å)", "energy_meV_per_magnetic_atom": -62}, {"order": "spins opposed in half of the Cr–Cr pairs at 4.22 Å and all at 5.96 Å", "energy_meV_per_magnetic_atom": -62}, {"order": "spins opposed in 2/3 of the Cr–Cr pairs at 4.22 Å and none at 5.96 Å", "energy_meV_per_magnetic_atom": -55}, {"order": "parallel spins", "energy_meV_per_magnetic_atom": 0}]}, "structure": {"cell": {"a": 5.964}, "sites": [["Ru", "8c", 0.25, 0.25, 0.25], ["Cr", "4a", 0, 0, 0], ["Ge", "4b", 0.5, 0.5, 0.5]], "relaxed_in": "r²SCAN", "starting_structure": "a calculated one from the Materials Project"}, "ground_state": {"method": "r²SCAN", "program": "our DFT code", "energy_above_hull_meV_per_atom": 0}, "repeats": [{"of": "relaxation and ground state", "report": ["VASP relaxed Ru₂CrGe again in r²SCAN, from our DFT code's structure but with its own starting spins, with VASP's own PAW files and energies of the elements. Our DFT code's values are in brackets.", "It has space group Fm-3m, with a = 5.965 Å (5.964 Å).", "Formation energy: −0.303 eV per atom (−0.301).", "Volume: 13.27 Å³ per atom (13.26).", "Gap: 0.12 eV (0.13).", "Net moment: 0.00 μB per formula unit (0.00).", "Largest site moment: 2.33 μB (2.33).", "Magnetism: antiferromagnetic, with no net moment. Spins are opposed in 2/3 of the Cr–Cr pairs at 4.22 Å and in 1/3 at 5.97 Å. The moments within atomic spheres, whose radii are about 0.4 of each atom's shortest bond and so grow with it, are Cr ±2.33 μB.", "This is the lowest state found from five collinear starts. On the structure relaxed from parallel spins, rougher runs with fewer k-points give the states these energies in meV per Cr, by the share of Cr–Cr pairs that are opposed: this order (2/3 at 4.22 Å and 1/3 at 5.97 Å), −60; half at 4.22 Å and all at 5.97 Å, −59; 2/3 at 4.22 Å and none at 5.97 Å, −53; parallel, 0. With the full k-points, and relaxed only where that promised a gain, this state lies 60 meV per Cr below parallel spins. Relaxing this order promised next to no gain, so its structure is the one to which the parallel start relaxed. The list leaves out the state without moments, which lies at +1324."], "run_times": {"this_calculation": ["VASP, r²SCAN single point, 7 runs (light settings): from 46 s (4 atoms, 5×5×5 k-mesh, spin-polarised) to 8.2 min (8 atoms, 432 k-points, spin-polarised) on 4 vCPUs (AMD EPYC), summing to 25 min.", "VASP, r²SCAN single point, 3 runs (spin-polarised): from 9.5 min (16 atoms, 216 k-points, light settings) to 60 min (16 atoms, 864 k-points) on 16 vCPUs, summing to 83 min.", "The learned potential PET-OMat, finite-difference Hessian to precondition DFT's relaxation, 4 runs: from 6 s (4 atoms) to 12 s (16 atoms) on 4 vCPUs (AMD EPYC), summing to 33 s.", "VASP, r²SCAN relaxation (4 atoms, 7×7×7 k-mesh, spin-polarised, 2 steps): 3.2 min on 4 vCPUs (AMD EPYC).", "VASP, r²SCAN relaxation (4 atoms, 13×13×13 k-mesh, spin-polarised, 2 steps): 4.8 min on 16 vCPUs (AMD EPYC).", "VASP, r²SCAN relaxation, 2 runs (spin-polarised, 2 steps): 10 min (8 atoms, 1,728 k-points) and 38 min (16 atoms, 864 k-points) on 32 vCPUs (AMD EPYC).", "VASP, r²SCAN single point with band energies (16 atoms, 864 k-points, bands at 81 k-points, spin-polarised): 43 min on 32 vCPUs (AMD EPYC).", "Together these used 74 vCPU-hours."]}}], "notes_on_the_results": {"notes": ["By their coarse meshes of k-points, the list's energies can be several meV off.", "Spins are opposed in 2/3 of the Cr–Cr pairs at 4.22 Å and in 1/3 at 5.96 Å.", "This is the lowest state found from five collinear starts. The list's distances and energies, per Cr, are from rougher runs with fewer k-points, on the structure relaxed from parallel spins. With the two compared states relaxed and with the full k-points, this state lies 62 meV per Cr below parallel spins. The list leaves out the state without moments, which lies at +1317.", "Calculated moments can open a gap as narrow as this crystal's in one that is really a metal, as r²SCAN's do in TaSe₂, though a real gap may also be wider."]}}